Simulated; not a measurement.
{"formula": "SrSc2O4", "space_group": "Fd-3m", "property": "lattice thermal conductivity", "of": {"temperature_K": 600}, "method": {"name": "the phonons' Boltzmann equation with three-phonon, four-phonon and isotope scattering, and wave-like tunnelling between branches, on forces from r²SCAN", "program": "The DFT code, phono3py 4.13 and FourPhonon 1.3, with our own scripts for the force constants", "known_error": "In our test of r²SCAN near 300 K on 7 crystals with such strongly damped phonons, it was typically a factor of 1.4 from the measured value, and mostly too low."}, "notes": ["The crystal is taken as perfectly ordered, and any mixing of its elements on one kind of site, as in a solid solution, would usually lower the conductivity, and greatly if their masses differ widely.", "The conductivity is a mean over directions, for the perfect lattice as it is at 0 K, whether or not that survives to this temperature.", "The force constants were fitted to the forces in 44 randomly displaced supercells, with Born charges found by perturbation theory with r²SCAN.", "The strongest bonds set the cubic forces' share, which says little of a loosely held atom.", "The carriers' medians are weighted by the heat that each mode carries, and that of the free path needn't be the product of the other two. These medians follow whichever modes still carry the heat, so more scattering can raise them.", "Branches are counted from the lowest at each wavevector.", "The phonons' mesh has 729 wavevectors, and a listed mode's share of the heat is that of all its equivalent wavevectors together. The modes nearest Γ also stand for the longer waves that the mesh misses, so their shares, and those of the lowest frequencies, depend on the mesh.", "Tunnelling between branches is in the conductivity, and is left out of the shares of the heat and of the medians.", "Wavevectors q are in the reciprocal axes of the conventional cell.", "The remaining notes are on the crystal's structure and ground state.", "The gap in r²SCAN is typically 20 to 30% too narrow, by our tests."], "caution": "Some of these results are doubtful; see the notes after them.", "structure": {"origin_choice": 2, "cell": {"a": 9.255}, "sites": [["Sr", "8a", 0.125, 0.125, 0.125], ["Sc", "16d", 0.5, 0.5, 0.5], ["O", "32e", 0.2701, 0.2701, 0.2701]], "relaxed_in": "r²SCAN", "starting_structure": "a calculated one from the Materials Project"}, "values": {"conductivity_W_per_m_K": 4.0, "isotopically_pure_conductivity_W_per_m_K": 4.0, "conductivity_in_100_nm_grains_W_per_m_K": 3.3, "frequency_below_which_heat_is_carried_in_100_nm_grains_cm-1": {"50%": 85, "90%": 258}, "percent_of_heat_by_the_lowest_three_branches_in_100_nm_grains": 66, "lattice_thermal_diffusivity_mm2_per_s": 1.4, "isochoric_heat_capacity_MJ_per_m3_K": 2.75, "heat_carriers": {"median_free_path_nm": 15, "median_speed_km_per_s": 3.4, "median_lifetime_ps": 3.5, "percent_of_heat_capacity_that_carries_half_the_heat": 1.2}, "frequency_below_which_heat_is_carried_cm-1": {"50%": 78, "90%": 232}, "percent_of_heat_by_frequency_cm-1": {"0 to 50": 22, "50 to 100": 45, "100 to 150": 12, "150 to 200": 7, "200 to 250": 6, "250 to 300": 2, "300 to 350": 3, "over 350": 4}, "percent_of_heat_by_branch": {"1": 24, "2": 26, "3": 22, "4": 2, "5": 2, "6": 3, "7 to 42": 20}, "modes_that_carry_the_most_heat": [{"branch": 3, "at": "q = (1/9, 1/9, 1/9)", "equivalent_wavevectors": 8, "frequency_cm-1": 52, "speed_km_per_s": 7.3, "lifetime_ps": 10, "percent_of_heat": 7.1}, {"branch": 3, "at": "q = (2/9, 0, 0)", "equivalent_wavevectors": 6, "frequency_cm-1": 51, "speed_km_per_s": 6.3, "lifetime_ps": 10, "percent_of_heat": 3.8}, {"branch": 1, "at": "q = (1/3, 1/9, 1/9)", "equivalent_wavevectors": 24, "frequency_cm-1": 43, "speed_km_per_s": 4.0, "lifetime_ps": 8.1, "percent_of_heat": 3.7}, {"branch": 3, "at": "q = (1/3, 1/9, 1/9)", "equivalent_wavevectors": 24, "frequency_cm-1": 89, "speed_km_per_s": 6.1, "lifetime_ps": 3.4, "percent_of_heat": 3.6}, {"branch": 1, "at": "q = (1/9, 1/9, 1/9)", "equivalent_wavevectors": 8, "frequency_cm-1": 20, "speed_km_per_s": 2.8, "lifetime_ps": 30, "percent_of_heat": 3.2}, {"branch": 2, "at": "q = (1/9, 1/9, 1/9)", "equivalent_wavevectors": 8, "frequency_cm-1": 20, "speed_km_per_s": 2.8, "lifetime_ps": 30, "percent_of_heat": 3.2}, {"branch": 3, "at": "q = (2/9, 2/9, 0)", "equivalent_wavevectors": 12, "frequency_cm-1": 79, "speed_km_per_s": 6.3, "lifetime_ps": 4.2, "percent_of_heat": 2.6}, {"branch": 2, "at": "q = (1/3, 1/9, 1/9)", "equivalent_wavevectors": 24, "frequency_cm-1": 48, "speed_km_per_s": 3.5, "lifetime_ps": 7.3, "percent_of_heat": 2.5}], "heat_capacity_weighted_anharmonic_linewidth_percent_of_frequency": 6.9, "cubic_forces_at_classical_thermal_displacements_percent_of_harmonic": 21, "four_phonon_percent_of_heat_carrying_phonons_scattering": 7, "tunnelling_percent_of_conductivity": 21}, "ground_state": {"method": "r²SCAN", "program": "dft", "energy_above_hull_meV_per_atom": 63, "magnetic_order": "none"}, "notes_on_the_results": {"notes": ["The conductivity would be 7% higher without four-phonon scattering, and 1% lower in the relaxation-time approximation.", "Our own correction for the longest sound waves, which phono3py's mesh samples poorly, gives 9% of the conductivity.", "The grains' walls are taken to scatter every phonon. The conductivity in grains includes 0.81 W/(m K) of tunnelling, which was calculated again with the walls' scattering added to the modes' widths.", "Tunnelling isn't calculated again for the mean values without four-phonon scattering and with one isotope of each element, but is held at 0.83 W/(m K).", "By the fitted force constants, the lowest optical mode at Γ is 151 cm⁻¹, with 93% of its kinetic energy on Sr; and the lowest mode of the waves that double the cell, at L, is 71 cm⁻¹, moving the atoms mostly across the wavevector, with 37% of its kinetic energy on Sc, 34% on Sr and 29% on O. A mode can be low because its atoms are heavy, so these shares needn't show which atom is held most loosely.", "At 600 K its phonons are strongly damped. Heat then also shifts their frequencies, which is left out, and can change the value by a third or more.", "A separate calculation of its harmonic spectrum, by frozen waves, found no imaginary mode at its own wavevectors.", "The remaining notes are on the crystal's structure and ground state.", "The crystal lies 63 meV per atom above another structure of this formula, one from the Materials Project in space group Pnma."]}, "run_times": {"this_property": ["Drawing of randomly displaced supercells: 1 s on 4 vCPUs (Intel Xeon).", "r²SCAN single point, 16 runs: from 12 s (42 atoms, 4 k-points) to 20 s (42 atoms, 2×2×2 k-mesh) on 4 vCPUs (AMD EPYC), summing to 4.6 min.", "r²SCAN single point, 32 runs: from 7 s (56 atoms, 2×2×2 k-mesh) to 23 s (70 atoms, 12 k-points) on 16 vCPUs (AMD EPYC), summing to 5.9 min.", "r²SCAN DFPT permittivity and Born charges with their ground state (14 atoms, 4×4×4 k-mesh, further k-points of its own for the field's response): 20 s on 4 vCPUs (AMD EPYC).", "phono3py and FourPhonon, phonon Boltzmann transport with three-phonon scattering and randomly sampled four-phonon processes, after a fit of force constants to given forces (14 atoms, 729 three-phonon q-points): 88 s on 16 vCPUs (AMD EPYC).", "Together these used 2.3 vCPU-hours."]}}